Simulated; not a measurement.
{"formula": "TbPS", "space_group": "Pnma", "property": "lattice thermal conductivity", "of": {"temperature_K": 600}, "method": {"name": "the phonons' Boltzmann equation with three-phonon, four-phonon and isotope scattering, and wave-like tunnelling between branches, on forces from r²SCAN", "program": "Our DFT code, phono3py 4.13 and FourPhonon 1.3, with our own scripts for the force constants", "known_error": "In our test of r²SCAN near 300 K on 44 crystals that are bonded in three dimensions, it lay typically 13% above single crystals' measured values and 50% above polycrystals', and one in ten was off by a factor of 2."}, "notes": ["The crystal is taken as perfectly ordered, and any mixing of its elements on one kind of site, as in a solid solution, would usually lower the conductivity, and greatly if their masses differ widely.", "The conductivity is a mean over directions, for the perfect lattice as it is at 0 K, whether or not that survives to this temperature.", "The force constants were fitted to the forces in 58 randomly displaced supercells, with Born charges found by perturbation theory in our DFT code with r²SCAN.", "The strongest bonds set the cubic forces' share, which says little of a loosely held atom.", "The carriers' medians are weighted by the heat that each mode carries, and that of the free path needn't be the product of the other two. These medians follow whichever modes still carry the heat, so more scattering can raise them.", "The carriers' speed along a direction is only its part that way, and the figures that name no direction are of the mean.", "Branches are counted from the lowest at each wavevector.", "The phonons' mesh has 243 wavevectors, and a listed mode's share of the heat is that of all its equivalent wavevectors together. The modes nearest Γ also stand for the longer waves that the mesh misses, so their shares, and those of the lowest frequencies, depend on the mesh.", "Tunnelling between branches is in the conductivity, and is left out of the shares of the heat and of the medians.", "The 4f levels of Tb, which scatter phonons and hold heat in a real crystal, are left out.", "An element's sites are numbered in the order in which the structure lists them.", "Wavevectors q are in the reciprocal axes of the conventional cell.", "Our tests of these vibrations against measurement had no crystal with a partly filled 4f shell in the core.", "The remaining notes are on the crystal's structure and ground state.", "Tb is calculated as trivalent, with its 4f electrons held in the core, so their moment and levels are left out. Its PAW file is pslibrary's, regenerated with an added f projector that was set by agreement with VASP."], "values": {"conductivity_W_per_m_K": 3.1, "conductivity_by_axis_W_per_m_K": {"a": 3.4, "b": 4.2, "c": 1.7}, "isotopically_pure_conductivity_W_per_m_K": 3.1, "conductivity_in_100_nm_grains_W_per_m_K": 2.5, "conductivity_by_axis_within_one_100_nm_grain_W_per_m_K": {"a": 2.7, "b": 3.5, "c": 1.3}, "frequency_below_which_heat_is_carried_in_100_nm_grains_cm-1": {"50%": 76, "90%": 170}, "percent_of_heat_by_the_lowest_three_branches_in_100_nm_grains": 38, "lattice_thermal_diffusivity_mm2_per_s": 1.5, "isochoric_heat_capacity_MJ_per_m3_K": 2.0, "heat_carriers": {"median_free_path_nm": 15, "median_speed_km_per_s": 2.5, "median_lifetime_ps": 6.1, "percent_of_heat_capacity_that_carries_half_the_heat": 1.9}, "heat_carriers_along_the_best_direction": {"median_speed_km_per_s": 1.9, "median_lifetime_ps": 5.7, "percent_of_heat_capacity_that_carries_half_the_heat": 1.8}, "heat_carriers_along_the_worst_direction": {"median_speed_km_per_s": 1.9, "median_lifetime_ps": 9.4, "percent_of_heat_capacity_that_carries_half_the_heat": 0.32}, "frequency_below_which_heat_is_carried_cm-1": {"50%": 67, "90%": 149}, "percent_of_heat_by_frequency_cm-1": {"0 to 25": 8, "25 to 50": 27, "50 to 75": 21, "75 to 100": 17, "100 to 125": 8, "125 to 150": 8, "150 to 175": 2, "175 to 200": 2, "200 to 225": 1, "225 to 250": 1, "over 250": 5}, "percent_of_heat_by_branch": {"1": 18, "2": 16, "3": 11, "4": 5, "5": 7, "6": 5, "7 to 72": 38}, "modes_that_carry_the_most_heat": [{"branch": 5, "at": "q = (1/9, 1/9, 1/3)", "equivalent_wavevectors": 8, "frequency_cm-1": 57, "speed_km_per_s": 4.4, "lifetime_ps": 9.4, "percent_of_heat": 2.5}, {"branch": 3, "at": "q = (1/9, 1/9, 0)", "equivalent_wavevectors": 4, "frequency_cm-1": 49, "speed_km_per_s": 4.8, "lifetime_ps": 14, "percent_of_heat": 2.4}, {"branch": 1, "at": "q = (1/9, 1/9, 1/3)", "equivalent_wavevectors": 8, "frequency_cm-1": 35, "speed_km_per_s": 2.9, "lifetime_ps": 16, "percent_of_heat": 1.9}, {"branch": 2, "at": "q = (1/9, 0, 0)", "equivalent_wavevectors": 2, "frequency_cm-1": 19, "speed_km_per_s": 2.7, "lifetime_ps": 48, "percent_of_heat": 1.7}, {"branch": 2, "at": "q = (0, 1/9, 1/3)", "equivalent_wavevectors": 4, "frequency_cm-1": 32, "speed_km_per_s": 3.2, "lifetime_ps": 19, "percent_of_heat": 1.6}, {"branch": 1, "at": "q = (1/9, 0, 1/3)", "equivalent_wavevectors": 4, "frequency_cm-1": 26, "speed_km_per_s": 2.7, "lifetime_ps": 25, "percent_of_heat": 1.4}, {"branch": 1, "at": "q = (0, 1/9, 1/3)", "equivalent_wavevectors": 4, "frequency_cm-1": 26, "speed_km_per_s": 2.7, "lifetime_ps": 25, "percent_of_heat": 1.4}, {"branch": 2, "at": "q = (0, 1/9, 0)", "equivalent_wavevectors": 2, "frequency_cm-1": 19, "speed_km_per_s": 2.8, "lifetime_ps": 40, "percent_of_heat": 1.4}], "heat_capacity_weighted_anharmonic_linewidth_percent_of_frequency": 2.1, "cubic_forces_at_classical_thermal_displacements_percent_of_harmonic": 23, "four_phonon_percent_of_heat_carrying_phonons_scattering": 9, "tunnelling_percent_of_conductivity": 7}, "structure": {"cell": {"a": 5.392, "b": 5.349, "c": 16.757}, "sites": [["Tb", "4c", 0.0136, 0.25, 0.1469], ["Tb", "4c", 0.4848, 0.25, 0.862], ["P", "8d", 0.2037, 0.539, 0.9973], ["S", "4c", 0.01, 0.25, 0.3162], ["S", "4c", 0.4861, 0.25, 0.689]], "relaxed_in": "r²SCAN", "starting_structure": "a calculated one from the Materials Project"}, "ground_state": {"method": "r²SCAN", "program": "our DFT code", "energy_above_hull_meV_per_atom": 0, "magnetic_order_without_4f_moments": "none"}, "notes_on_the_results": {"notes": ["The conductivity would be 12% higher without four-phonon scattering, and 1% lower in the relaxation-time approximation.", "Our own correction for the longest sound waves, which phono3py's mesh samples poorly, gives 10% of the conductivity.", "The grains' walls are taken to scatter every phonon. The conductivity in grains includes 0.22 W/(m K) of tunnelling, which was calculated again with the walls' scattering added to the modes' widths. The values by axis within one grain include tunnelling.", "Tunnelling isn't calculated again for the mean values without four-phonon scattering and with one isotope of each element, but is held at 0.22 W/(m K).", "By the fitted force constants, the lowest optical mode at Γ is 45 cm⁻¹, moving the atoms mostly along b, with 84% of its kinetic energy on Tb (42% on Tb2 and 42% on Tb1) and 16% on S; and the lowest mode of the waves that double the cell, at q = (0, 0, 1/2), is 27 cm⁻¹, moving the atoms mostly along a, with 74% of its kinetic energy on Tb (37% on Tb1 and 37% on Tb2), 14% on S and 12% on P. Under 40 cm⁻¹ the fit can be off by tens of cm⁻¹, and can hide a weak instability. A mode can be low because its atoms are heavy, so these shares needn't show which atom is held most loosely.", "A separate calculation of its harmonic spectrum, by frozen waves, found no imaginary mode at its own wavevectors.", "The remaining notes are on the crystal's structure and ground state.", "At its size, the gap in r²SCAN is typically 20 to 40% too narrow, by our tests, and can be under half the real one."]}, "run_times": {"this_property": ["Drawing of randomly displaced supercells: 2 s on 4 vCPUs (AMD EPYC).", "Our DFT code, r²SCAN single point, 62 runs: from 14 s (72 atoms, 6 k-points) to 51 s (120 atoms, 2×2×2 k-mesh) on 16 vCPUs, summing to 24 min.", "Our DFT code, r²SCAN DFPT permittivity and Born charges with their ground state (24 atoms, 100 k-points, 576-point k-mesh for the field's response in a reduced basis): 8.9 min on 16 vCPUs (AMD EPYC).", "phono3py and FourPhonon, phonon Boltzmann transport with three-phonon scattering and randomly sampled four-phonon processes, after a fit of force constants to given forces (24 atoms, 243 three-phonon q-points): 6.6 min on 16 vCPUs (AMD EPYC).", "Together these used 10 vCPU-hours."]}}